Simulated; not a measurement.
{"formula": "HfCo2Zn", "space_group": "P4/mmm", "property": "magnetocrystalline anisotropy and orbital moments", "method": {"name": "r²SCAN with spin–orbit coupling, in the projected form, by second variation, summed by tetrahedra", "program": "dft", "known_error": "On 20 ferromagnetic metals in our tests, given their measured structures and orders, it had the measured easy direction for 16 and the anisotropy constant within a factor of two for 10, but another order can reverse its sign. r²SCAN has no unique form for spins that can tilt. On 60 random magnets with small cells, in the DFT code but with smearing, older PAW data and coarser k-meshes, the spin–orbit part in its multicollinear form, which we trust less, differed from the projected form's by a median of 21%, and had the other sign for 6. In the projected form, second variation came within 10% of self-consistent runs for 56 of the 58 of those that had both."}, "notes": ["With so heavy an element, second variation can be a third off a self-consistent result.", "The anisotropy is for 0 K, and includes the dipolar energy. We haven't tested the orbital moments against measurements.", "The remaining notes are on the crystal's structure and ground state.", "r²SCAN puts the magnetic metals Cr, Fe and Co too low in energy beside many of their compounds, so one that has been made can seem unstable, most of all where that element is among its competing phases.", "r²SCAN can give a metal moments that are too large, or that the real one lacks, and can choose the wrong order."], "structure": {"cell": {"a": 3.108, "c": 5.716}, "sites": [["Hf", "1a", 0, 0, 0], ["Co", "2h", 0.5, 0.5, 0.2675], ["Zn", "1b", 0, 0, 0.5]], "relaxed_in": "r²SCAN", "starting_structure": "a calculated one from the Open Quantum Materials Database"}, "values": {"anisotropy_constant_MJ_per_m3": 1.3, "anisotropy_energy_meV_per_magnetic_atom": 0.22, "easy_axis": "c", "direction_is_clear_of_the_k_point_error": true, "orbital_moments_μB": {"spins along c": {"Co": 0.059}, "spins along a": {"Co": 0.058}}}, "ground_state": {"method": "r²SCAN", "program": "dft", "energy_above_hull_meV_per_atom": 15, "magnetic_order": "antiferromagnetic"}, "notes_on_the_results": {"notes": ["In the calculated order, spins are opposed in all of the Co–Co pairs at 2.66 Å and in all at 3.06 Å. The real crystal's pattern can be another.", "Spin–orbit coupling is added to the collinear state by second variation. In r²SCAN the spin moments within atomic spheres are Co ±1.32 μB.", "The easy axis is c. Spins at right angles to it, along a, cost 0.223 meV per magnetic atom more, so K = 1.30 MJ/m³, to within about 0.11 from the k-points and how they are summed.", "In meV per magnetic atom, the energy along a less that along c is made of +0.224 from spin–orbit coupling in second variation with smearing, +0.017 from removing the smearing and −0.017 from the dipolar fields between the atoms (without a sample's shape). Half the change in each element's spin–orbit energy is Hf +0.124, Co +0.103, Zn −0.008. That splits what two elements cause together equally between them, and would add up to the first part if second order were exact.", "Orbital moments are means over a site's atoms, projected on orthogonalised (Löwdin) atomic orbitals, in second variation, and positive where parallel to the atom's spin.", "The dipolar part is summed over the spin density of the run without spin–orbit coupling. It leaves out each atom's field on itself, taking an atom to be all the points that lie nearest to it. With touching spheres as the atoms, it would be −0.016 meV per magnetic atom, in place of −0.017.", "In its projected form, r²SCAN sees the spin density only along the direction that is being tested, so a tilt of the spins away from that direction has no exchange field.", "The finest k-mesh has 23,328 points. The directions' energies are summed on it by tetrahedra, which have no smearing but converge more slowly with the k-mesh. The density, the spin and orbital moments and the elements' shares have a Gaussian smearing of 0.1 eV. The PAW data and the cutoff, of 561 eV, are the defaults of the DFT code."]}, "run_times": {"this_property": ["r²SCAN single point (4 atoms, 864 k-points, spin-polarised): 20 s on 4 vCPUs (Intel Xeon).", "NumPy and SciPy, dipolar sum over the spin density: 2 s on 4 vCPUs (Intel Xeon).", "r²SCAN single point with force-theorem magnetic anisotropy, continued from the converged state, 2 runs (4 atoms, 864 k-points, spin-polarised): 2.7 min (6,912-point k-mesh for the non-self-consistent bands) and 4.2 min (23,328-point k-mesh for the non-self-consistent bands) on 4 vCPUs (Intel Xeon).", "Together these used 29 vCPU-minutes."]}}